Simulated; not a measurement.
{"formula": "LaRuPd2Al4", "space_group": "R-3m", "property": "orbital make-up of the electronic states", "method": {"name": "r²SCAN, with Löwdin's projections of the states", "program": "our DFT code", "known_error": "In our tests on 61 crystals, our DFT code and VASP agreed within 0.05 eV on a centre and 1 point on a share nine times in ten, but another choice of orbitals often changes a share by 10 to 60% of itself, and typically moves a centre by 0.1 eV, or by 0.3 for an early metal's d and 0.7 for a metal's p."}, "notes": ["Our DFT code projects the states on free atoms' orbitals, made orthogonal by Löwdin's method, and our own script averages over energy, so counts and shares are approximate.", "A shell's centre is the mean energy of the middle 80% of its filled states, over all its element's atoms, and its marks are the means around their 10% and 90% points. Its count includes its share of the bonds, so a formally empty shell has one too.", "Energies are from the Fermi level, and states are counted down to −12 eV, or −17 for La 5d and Al 3p. A shell may have gaps between its marks, so its centre is a mean and needn't be a level. Weight in a distant band can pull a mark far out, and the centre too.", "Densities of states are of both spins, and are converged to about 5%, except beside narrow peaks and in dips. Those at the Fermi level are averaged over about 0.1 eV, so beside a steep edge they take in its tail.", "The rest of the states lies in shells that aren't named, such as most elements' outer s, or in no orbital, as between the atoms. Most metals' empty p shells aren't projected on, so their neighbours' counts and shares take in part of that weight.", "The d shell of La is wide enough to take in part of the neighbours' states, so its weight in the filled states and at the Fermi level can be too high.", "The f shell of La is empty in the free atom, so its count is mixed in from other states, and its weight in the filled states and at the Fermi level depends much on the projection."], "structure": {"cell": {"a": 4.229, "c": 27.716}, "sites": [["La", "3a", 0, 0, 0], ["Ru", "3b", 0, 0, 0.5], ["Pd", "6c", 0, 0, 0.2311], ["Al", "6c", 0, 0, 0.1363], ["Al", "6c", 0, 0, 0.4094]], "relaxed_in": "r²SCAN", "starting_structure": "a calculated one from the Alexandria database"}, "values": {"filled_shells": {"La 5d": {"electrons_per_atom": 2.2, "centre_eV": -1.61, "lower_mark_eV": -5.0, "upper_mark_eV": -0.3}, "La 4f": {"electrons_per_atom": 0.1, "centre_eV": -1.25, "lower_mark_eV": -4.2, "upper_mark_eV": -0.1}, "Ru 4d": {"electrons_per_atom": 7.7, "centre_eV": -2.69, "lower_mark_eV": -5.6, "upper_mark_eV": -1.1}, "Pd 4d": {"electrons_per_atom": 9.3, "centre_eV": -4.11, "lower_mark_eV": -5.7, "upper_mark_eV": -2.4}, "Al 3p": {"electrons_per_atom": 2.1, "centre_eV": -3.47, "lower_mark_eV": -7.3, "upper_mark_eV": -0.7}}, "states_at_the_fermi_level_per_eV_per_atom": 0.45, "mean_states_per_eV_per_atom_in_ranges_from_the_fermi_level": {"−1.5 to 0 eV": 0.49, "−0.3 to 0 eV": 0.36, "0 to 0.3 eV": 0.43, "0 to 1.5 eV": 0.45}, "shares_at_the_fermi_level_percent": {"Al 3p": 35, "La 5d": 26, "Ru 4d": 14, "Pd 4d": 11, "La 4f": 4, "the rest": 10}, "states_at_the_fermi_level_per_eV_per_atom_of_its_element": {"La 5d": 0.95, "La 4f": 0.14, "Ru 4d": 0.51, "Pd 4d": 0.19, "Al 3p": 0.31}}, "ground_state": {"method": "r²SCAN", "program": "our DFT code", "energy_above_hull_meV_per_atom": 69, "magnetic_order": "none"}, "notes_on_the_results": {"notes": ["Within 1.5 eV of the Fermi level the density of states, per eV and atom and averaged over about 0.1 eV, is highest (0.80) at −1.35 eV. Within 1.5 eV of the Fermi level it is lowest (0.28) at −0.30 eV."]}, "run_times": {"this_property": ["Our DFT code, r²SCAN single point with density of states (8 atoms, 10×10×10 k-mesh, 18×18×18 k-mesh for the density of states): 28 s on 16 vCPUs (AMD EPYC)."]}}